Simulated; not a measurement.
{"material": "amorphous Y₀.₇Nd₀.₃O₁.₅ on monolayer WSe₂", "family": "amorphous insulators on monolayer channels", "design": {"channel": "WSe2", "host": "Y", "guest": "Nd", "share": 0.3, "nitrogen": 0}, "what": "one cell of amorphous Y₀.₇Nd₀.₃O₁.₅", "formula": "Nd12Y28O60", "method": "Quenched from the melt with the learned potential PET-MAD, which also gave the vibrations, and relaxed with its cell in r²SCAN (our DFT code). The gap with vibrations is from one snapshot, so its difference from the gap at rest is noisy. A gap is at Γ. It passes over one filled level for every 20 anions, and up to as many empty ones that are spread over fewer than ten atoms. The optical permittivity is from r²SCAN in VASP.", "check_against_measurements": {"summary": "This method failed its check, against 20 barriers for holes by photoemission on MoS₂ and WS₂ of one or more layers. A change of insulator was 1.31 eV off (root mean square), where 0.5 was allowed and predicting no change gives 1.28. The values were 1.0 eV off, and the worst, one each of TiO₂ and ZnO, 2.5 eV. Three changes of channel on silica were 0.95 eV off, against 0.57. Six conduction edges by internal photoemission were from 0.4 eV too low to 1.4 eV too high. These figures are from before hydrogen was tethered to the anions in the melt. The channel's gap, which the barrier for electrons subtracts, is unchecked, as are the density, the permittivity and the bonds.", "properties": {}}, "known_limit": "Where our DFT code holds a lanthanide's 4f shell in the core, it uses pslibrary's PAW files with an added f projector. That projector was set by agreement with VASP, so a repeat in VASP isn't wholly independent.", "caveats": ["The learned potential treated Nd as La. DFT has Nd with its 4f shell in the core, so the edges leave out any 4f levels.", "By our own rule, a cell is partly crystallised if its cations' strongest Bragg peak is over half a perfect crystal's. Glassy ones have 0.15 to 0.4 of it, and some lie between.", "The hybrid's gaps of these glasses can miss those of real films by about 2 eV either way. Silica's is 9.9 eV against a measured 8.9 (Afanas'ev and Stesmans, 2000)."], "quench_ps": 14.1, "partly_crystallised": false, "density_g_cm3": 5.455, "optical_permittivity_zz": 3.895, "gap_ev": {"r2scan": 3.648, "hse06": 4.595, "dielectric_dependent_pbe0": 5.381, "dielectric_dependent_pbe0_with_vibrations": 4.851}, "cations": {"Nd": {"anions_around": 6.25, "median_bond_angstrom": 2.406}, "Y": {"anions_around": 5.964, "median_bond_angstrom": 2.277}}, "largest_force_left_ev_angstrom": 0.05, "structure_from_learned_potential": {"lattice_angstrom": [[11.733, 0.0, 0.0], [0.0, 11.733, 0.0], [0.0, 0.0, 11.733]], "sites_fractional": [["O", 0.6695, 0.5072, 0.5329], ["Nd", 0.8239, 0.1629, 0.0306], ["Y", 0.7916, 0.3896, 0.4438], ["Nd", 0.8712, 0.7629, 0.378], ["O", 0.4799, 0.5241, 0.1918], ["O", 0.2107, 0.8756, 0.7203], ["O", 0.1159, 0.7087, 0.9387], ["Nd", 0.0797, 0.5108, 0.4243], ["Nd", 0.1954, 0.2137, 0.9673], ["Y", 0.625, 0.6736, 0.8935], ["O", 0.4893, 0.0537, 0.7788], ["O", 0.977, 0.7617, 0.5918], ["Y", 0.0862, 0.0115, 0.8198], ["Y", 0.2292, 0.9434, 0.1286], ["O", 0.1142, 0.3184, 0.566], ["O", 0.4584, 0.597, 0.953], ["O", 0.1481, 0.1349, 0.1464], ["O", 0.9229, 0.4282, 0.3144], ["Y", 0.532, 0.4232, 0.0376], ["O", 0.6807, 0.4335, 0.3018], ["Y", 0.5949, 0.8298, 0.614], ["Nd", 0.3294, 0.7983, 0.8821], ["O", 0.3839, 0.5058, 0.4068], ["O", 0.7319, 0.1174, 0.8538], ["O", 0.9339, 0.607, 0.0676], ["Y", 0.811, 0.1851, 0.697], ["O", 0.2424, 0.9927, 0.9508], ["Y", 0.8114, 0.6198, 0.6396], ["O", 0.9485, 0.5849, 0.7775], ["Y", 0.6823, 0.8338, 0.1582], ["O", 0.9735, 0.8625, 0.8145], ["O", 0.3895, 0.4452, 0.6718], ["Y", 0.5693, 0.578, 0.3636], ["O", 0.0121, 0.1361, 0.9409], ["O", 0.6106, 0.1199, 0.3724], ["O", 0.392, 0.2455, 0.2595], ["O", 0.1817, 0.3788, 0.8116], ["Y", 0.425, 0.8508, 0.3816], ["O", 0.2268, 0.146, 0.7663], ["O", 0.2809, 0.6452, 0.7772], ["O", 0.8876, 0.3363, 0.77], ["Y", 0.3289, 0.0193, 0.6688], ["Y", 0.8651, 0.8969, 0.656], ["O", 0.034, 0.8782, 0.117], ["Y", 0.333, 0.484, 0.8587], ["O", 0.5295, 0.8148, 0.014], ["Nd", 0.1266, 0.8582, 0.4859], ["O", 0.6301, 0.2567, 0.6712], ["O", 0.8444, 0.216, 0.5052], ["Nd", 0.3417, 0.6181, 0.5713], ["O", 0.5052, 0.3793, 0.853], ["O", 0.8906, 0.3498, 0.0744], ["Y", 0.442, 0.69, 0.1185], ["O", 0.7301, 0.8066, 0.7566], ["O", 0.6039, 0.2466, 0.0338], ["O", 0.3331, 0.3869, 0.0346], ["O", 0.697, 0.5472, 0.7741], ["O", 0.7467, 0.6692, 0.2631], ["O", 0.7151, 0.0131, 0.5859], ["Y", 0.0327, 0.149, 0.5274], ["O", 0.1896, 0.0428, 0.5348], ["O", 0.3899, 0.9912, 0.2424], ["O", 0.277, 0.7616, 0.1104], ["O", 0.6695, 0.0111, 0.0789], ["O", 0.1419, 0.5715, 0.6041], ["Y", 0.5772, 0.4353, 0.6801], ["Y", 0.5567, 0.1201, 0.55], ["Y", 0.0336, 0.4314, 0.6952], ["Y", 0.7862, 0.0676, 0.3926], ["O", 0.0793, 0.1883, 0.3546], ["Nd", 0.5332, 0.1271, 0.1897], ["Y", 0.0154, 0.2974, 0.218], ["O", 0.9526, 0.9783, 0.4417], ["Nd", 0.8527, 0.4735, 0.914], ["O", 0.0486, 0.6798, 0.3292], ["Nd", 0.2685, 0.1245, 0.3594], ["O", 0.8763, 0.1513, 0.2294], ["O", 0.5102, 0.7127, 0.4978], ["Nd", 0.1136, 0.641, 0.1383], ["Y", 0.5654, 0.2059, 0.8501], ["O", 0.7549, 0.7665, 0.533], ["Y", 0.0946, 0.7075, 0.7479], ["O", 0.5338, 0.7609, 0.2622], ["O", 0.1677, 0.9517, 0.3124], ["O", 0.4652, 0.9531, 0.537], ["O", 0.2822, 0.7602, 0.4414], ["O", 0.3811, 0.1795, 0.5604], ["O", 0.5024, 0.7868, 0.7747], ["Y", 0.3373, 0.4169, 0.2444], ["O", 0.9574, 0.0661, 0.6838], ["O", 0.6896, 0.526, 0.021], ["O", 0.808, 0.9172, 0.273], ["Y", 0.8013, 0.5097, 0.1826], ["Y", 0.0036, 0.0119, 0.2481], ["Nd", 0.6341, 0.9364, 0.8879], ["O", 0.9144, 0.4934, 0.5456], ["Y", 0.2724, 0.2952, 0.656], ["O", 0.7553, 0.7835, 0.9936], ["O", 0.1509, 0.4458, 0.233], ["Y", 0.9438, 0.7843, 0.9809]]}, "structure_after_r2scan": {"lattice_angstrom": [[11.897, -0.154, 0.033], [-0.154, 11.592, 0.237], [0.033, 0.237, 11.442]], "sites_fractional": [["O", 0.696, 0.5182, 0.522], ["Nd", 0.7998, 0.1726, 0.0327], ["Y", 0.7968, 0.3831, 0.4394], ["Nd", 0.8825, 0.7756, 0.3691], ["O", 0.4628, 0.5205, 0.2361], ["O", 0.2138, 0.8751, 0.7351], ["O", 0.1258, 0.7196, 0.9343], ["Nd", 0.0797, 0.493, 0.4312], ["Nd", 0.2312, 0.2049, 0.9456], ["Y", 0.6184, 0.6764, 0.9026], ["O", 0.4843, 0.0761, 0.7713], ["O", 0.9778, 0.7592, 0.5787], ["Y", 0.0814, 0.0005, 0.826], ["Y", 0.2328, 0.9231, 0.1384], ["O", 0.099, 0.3111, 0.5839], ["O", 0.445, 0.5804, 0.9833], ["O", 0.1078, 0.1733, 0.1014], ["O", 0.9261, 0.4317, 0.3104], ["Y", 0.5414, 0.4225, 0.0717], ["O", 0.6809, 0.436, 0.2942], ["Y", 0.5994, 0.8207, 0.6206], ["Nd", 0.3205, 0.7848, 0.8901], ["O", 0.2814, 0.4473, 0.4621], ["O", 0.7117, 0.1322, 0.8568], ["O", 0.9267, 0.6137, 0.0507], ["Y", 0.8075, 0.1876, 0.6982], ["O", 0.2371, 0.9933, 0.9618], ["Y", 0.8368, 0.6193, 0.6254], ["O", 0.954, 0.5783, 0.7795], ["Y", 0.6817, 0.8414, 0.155], ["O", 0.9772, 0.8503, 0.7953], ["O", 0.4094, 0.4417, 0.6716], ["Y", 0.6076, 0.5971, 0.3665], ["O", 0.9422, 0.0134, 0.9845], ["O", 0.6158, 0.119, 0.3703], ["O", 0.3878, 0.2511, 0.2407], ["O", 0.2014, 0.3718, 0.8134], ["Y", 0.4338, 0.8488, 0.3936], ["O", 0.2162, 0.1398, 0.753], ["O", 0.2901, 0.6338, 0.7753], ["O", 0.8851, 0.3278, 0.797], ["Y", 0.3242, 0.0197, 0.6657], ["Y", 0.8673, 0.9053, 0.6443], ["O", 0.045, 0.8418, 0.1285], ["Y", 0.3594, 0.4712, 0.8536], ["O", 0.5254, 0.8089, 0.0205], ["Nd", 0.121, 0.8542, 0.4614], ["O", 0.6355, 0.2742, 0.6581], ["O", 0.8561, 0.2128, 0.4986], ["Nd", 0.327, 0.6093, 0.5768], ["O", 0.5594, 0.4203, 0.859], ["O", 0.8785, 0.359, 0.0695], ["Y", 0.4396, 0.6853, 0.1379], ["O", 0.724, 0.8437, 0.7605], ["O", 0.6174, 0.255, 0.0512], ["O", 0.3952, 0.3004, 0.9648], ["O", 0.7092, 0.5819, 0.7637], ["O", 0.7547, 0.6744, 0.2668], ["O", 0.7164, 0.0271, 0.5884], ["Y", 0.0348, 0.1472, 0.5194], ["O", 0.1873, 0.0297, 0.5251], ["O", 0.383, 0.9843, 0.2513], ["O", 0.279, 0.7495, 0.116], ["O", 0.6516, 0.0186, 0.0831], ["O", 0.1354, 0.5688, 0.6115], ["Y", 0.5948, 0.4561, 0.6734], ["Y", 0.5589, 0.1237, 0.5566], ["Y", 0.0375, 0.4194, 0.7161], ["Y", 0.7938, 0.0685, 0.3855], ["O", 0.1219, 0.2422, 0.3576], ["Nd", 0.5293, 0.1261, 0.197], ["Y", 0.0218, 0.3057, 0.2016], ["O", 0.9412, 0.9732, 0.4592], ["Nd", 0.8352, 0.4832, 0.9087], ["O", 0.0485, 0.678, 0.3384], ["Nd", 0.2694, 0.1224, 0.3571], ["O", 0.8848, 0.1597, 0.2309], ["O", 0.5064, 0.6894, 0.5098], ["Nd", 0.1023, 0.6463, 0.1334], ["Y", 0.5526, 0.2322, 0.8615], ["O", 0.7563, 0.7717, 0.5249], ["Y", 0.0958, 0.7054, 0.746], ["O", 0.5435, 0.7651, 0.2727], ["O", 0.1413, 0.9791, 0.2909], ["O", 0.4728, 0.9475, 0.5461], ["O", 0.2837, 0.7629, 0.4426], ["O", 0.3756, 0.1785, 0.5385], ["O", 0.5004, 0.7888, 0.7842], ["Y", 0.3174, 0.4106, 0.2854], ["O", 0.959, 0.0756, 0.693], ["O", 0.6822, 0.5381, 0.0347], ["O", 0.8212, 0.9256, 0.2525], ["Y", 0.8118, 0.5153, 0.1794], ["Y", 0.9915, 0.0169, 0.1725], ["Nd", 0.6187, 0.9496, 0.8824], ["O", 0.9198, 0.4721, 0.5536], ["Y", 0.2749, 0.3077, 0.6254], ["O", 0.7483, 0.789, 0.9923], ["O", 0.1586, 0.4616, 0.2107], ["Y", 0.9327, 0.8025, 0.9753]]}, "run_times": ["r²SCAN and HSE06 on the channel in our DFT code, 2 runs (3 to 12 atoms): 24 to 45 s each on 16 vCPUs (AMD EPYC, Intel Xeon).", "melt, quench and vibrations of the glass with PET-MAD, 6 runs (100 atoms): 1,949 to 3,194 s each on 4 vCPUs (AMD EPYC).", "r²SCAN relaxation of the glass in our DFT code, 6 runs (100 atoms): 125 to 705 s each on 16 vCPUs (AMD EPYC).", "levels of the glass in our DFT code, once with HSE06 and twice with dielectric-dependent PBE0, 6 runs (100 atoms): 237 to 841 s each on 16 vCPUs (AMD EPYC, Intel Xeon).", "melt and quench of the film with PET-MAD, 16 runs (127 atoms): 1,577 to 3,429 s each on 4 vCPUs (AMD EPYC).", "relaxation of the sheet on the film with PET-MAD and D3, 16 runs (163 atoms): 368 to 1,013 s each on 4 vCPUs (AMD EPYC).", "r²SCAN+rVV10 relaxation of the stack in our DFT code, 16 runs (163 atoms): 98 to 196 s each on 16 vCPUs (AMD EPYC, Intel Xeon)."]}